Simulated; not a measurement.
{"formula": "ZnF2", "space_group": "P4_2/mnm", "property": "the phonon spectrum, its stability, and the vibrational entropy and zero-point energy", "method": {"name": "harmonic phonons, starting from the crystal as relaxed in r²SCAN", "program": "dft", "settings": {"functional": "r2SCAN"}, "run_in": "r²SCAN", "as_run": ["Harmonic phonons with r²SCAN, by frozen waves at 11 distinct wavevectors, interpolated by phonopy from a superlattice that is at least 13 Å across. The LO–TO splitting is from Born charges and ε∞ found by perturbation theory with r²SCAN."], "by_quantity": ["standard entropy: r²SCAN, harmonic, at 298 K", "heat capacity: r²SCAN, harmonic, at constant volume, at 298 K", "highest phonon at Γ without LO–TO splitting: r²SCAN, harmonic"], "in_general": "Force constants come from frozen waves, after relaxing the crystal again if the functional is another, and the LO–TO splitting from Born charges. Anharmonicity is left out, so a structure that heat keeps stable can have imaginary modes. Soft modes depend strongly on the cell, and therefore on the functional. Nine in ten simple crystals' entropies lie within 6% of measured ones (76 tests; CRC Handbook; Robie and Hemingway, 1995). The DFT code gives the forces and Born charges. Our own scripts find the force constants and frequencies at the calculated wavevectors. phonopy interpolates between them, and the scripts sum over its modes."}, "notes": ["Harmonic phonons with r²SCAN, by frozen waves at 11 distinct wavevectors, interpolated by phonopy from a superlattice that is at least 13 Å across. The LO–TO splitting is from Born charges and ε∞ found by perturbation theory with r²SCAN.", "Dispersion: every mode's frequency in cm⁻¹ along three lines from Γ, in the reciprocal axes of the conventional cell, up to the wave that doubles the primitive cell. A point with * is interpolated. At ζ = 0 the modes have the field of a long wave along that line."], "values": {"has_no_imaginary_phonon_by_r²SCAN": true, "lowest_optical_phonon_at_Γ_(negative_if_imaginary)_by_r²SCAN_in_cm⁻¹": 59, "highest_phonon_at_Γ_without_the_LO_shift_by_r²SCAN_in_cm⁻¹": 521, "lowest_phonon_among_the_waves_that_double_the_cell_(negative_if_imaginary)_by_r²SCAN_in_cm⁻¹": 66, "most_imaginary_phonon_(negative_or_0_if_there_is_none)_by_r²SCAN_in_cm⁻¹": 0, "top_of_the_phonon_spectrum_by_r²SCAN_in_cm⁻¹": 523, "mean_phonon_frequency_by_r²SCAN_in_cm⁻¹": 256, "ratio_of_the_lowest_phonon_gap's_upper_edge_to_its_lower_(1_if_there_is_no_gap)_by_r²SCAN": 1, "zero-point_energy_by_r²SCAN_in_meV_per_atom": 47.6, "vibrational_entropy_at_298_K_by_r²SCAN_in_J/(K·mol_of_atoms)": 24.8, "harmonic_heat_capacity_at_298_K_by_r²SCAN_in_J/(K·mol_of_atoms)": 21.6}, "structure": {"cell": {"a": 4.704, "c": 3.126}, "sites": [["Zn", "2a", 0, 0, 0], ["F", "4f", 0.3032, 0.3032, 0]], "relaxed_in": "r²SCAN", "starting_structure": "a measured one from the Crystallography Open Database"}, "notes_on_the_results": {"notes": ["Stability: no mode is imaginary at the wavevectors that were calculated, and the interpolation finds none between them, though it can miss a weak instability to a uniform strain.", "At Γ the optical modes are at 59, 119, 168 (×2), 246 (×2), 248 (×2), 251, 297, 343, 360, 388 (×2) and 521 cm⁻¹. That is without the field of a longitudinal wave, which raises no mode above the highest. The whole spectrum's top is 523 cm⁻¹.", "On the zone's boundary, where a wave doubles the cell, the lowest mode at each point is 66 cm⁻¹ at M, 74 cm⁻¹ at A, 87 cm⁻¹ at X, 99 cm⁻¹ at R and 109 cm⁻¹ at Z. The softest has 82% of its kinetic energy on Zn and 18% on F, and moves the atoms mostly perpendicular to c. Zn moves furthest.", "The spectrum has no gap wider than 6 cm⁻¹.", "The mean frequency is 256 cm⁻¹. By element it is 190 for Zn and 289 for F. At 298 K the root-mean-square displacement along one axis, averaged over all directions, is 0.086 Å for Zn and 0.107 Å for F.", "The zero-point energy is 47.6 meV per atom, and the vibrational free energy, with it, is 12 meV per atom at 298 K, −94 at 600 K and −291 at 1000 K. At 298 K the entropy is 24.8 and the heat capacity at constant volume 21.6 J/(K·mol of atoms), which is 87% of 3R. These leave out anharmonicity and thermal expansion.", "Along (ζ, 0, 0), ζ = 0: 0 (×3), 59, 119, 168, 227, 246, 248 (×2), 251, 258, 297, 343, 360, 388, 506, 521; ζ = 1/8*: 24, 36, 46, 68, 117, 168, 223, 235, 246, 247, 256, 257, 301, 345, 358, 386, 506, 521; ζ = 1/4*: 48, 70, 84, 93, 111, 168, 214, 217, 244, 247, 251, 260, 310, 350, 353, 379, 508, 520; ζ = 3/8*: 69, 98, 101, 103, 132, 171, 195, 199, 243, 246, 249, 257, 321, 344, 357, 371, 511, 518; ζ = 1/2: 86 (×2), 109 (×2), 165 (×2), 183 (×2), 244 (×2), 251 (×2), 333 (×2), 364 (×2), 515 (×2).", "Along (ζ, ζ, 0), ζ = 0: as above; ζ = 1/8*: 23, 34, 75, 79, 115, 168, 213, 233, 245, 248, 252, 264, 304, 347, 356, 388, 500, 523; ζ = 1/4*: 45, 64, 105, 108, 142, 166, 171, 215, 243, 248, 252, 277, 316, 346, 359, 387, 491, 517; ζ = 3/8*: 61, 85, 96, 108, 140, 165, 170, 194, 246, 249, 274, 286, 325, 334, 375, 387, 485, 498; ζ = 1/2: 66 (×2), 92 (×2), 164 (×2), 174 (×2), 249 (×2), 290 (×2), 328 (×2), 387 (×2), 482 (×2).", "Along (0, 0, ζ), ζ = 0: 0 (×3), 59, 119, 168 (×2), 246 (×2), 248 (×2), 251, 343, 360, 388 (×2), 477, 521; ζ = 1/8*: 36 (×2), 74, 84, 147, 164 (×2), 238 (×2), 246, 264 (×2), 348, 362, 384 (×2), 474, 516; ζ = 1/4: 70 (×2), 106, 159 (×2), 161, 200, 218 (×2), 231, 298 (×2), 358, 364, 375 (×2), 466, 502; ζ = 3/8*: 98 (×2), 142, 157 (×2), 192 (×2), 208, 222, 245, 327 (×2), 363, 365 (×2), 366, 460, 483; ζ = 1/2: 109 (×2), 161 (×2), 176 (×2), 177 (×2), 254 (×2), 340 (×2), 358 (×2), 365 (×2), 465 (×2)."]}, "run_times": {"this_calculation": ["r²SCAN single point, 17 runs: from 2 s (6 atoms, 256 k-points) to 53 s (12 atoms, 128 k-points) on 4 vCPUs, summing to 6.1 min.", "r²SCAN single point, 19 runs: from 13 s (24 atoms, 64 k-points) to 86 s (48 atoms, 32 k-points) on 16 vCPUs, summing to 13 min.", "r²SCAN DFPT permittivity and Born charges with their ground state (6 atoms, 128 k-points): 13 s on 4 vCPUs (AMD EPYC).", "phonopy, phonon spectrum and thermal properties from given force constants (6 atoms): 2 s on 4 vCPUs (AMD EPYC).", "phonopy, phonon dispersion from given force constants (6 atoms): 1 s on 4 vCPUs (AMD EPYC).", "Together these used 4.0 vCPU-hours."]}}